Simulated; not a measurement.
{"formula": "FeNiIrZn", "space_group": "I-4m2", "property": "optical response and colour of a metal", "method": {"name": "r²SCAN", "program": "dft", "known_error": "In our tests on 21 metals, its reflectance near 633 nm missed the measured one by 4 percentage points in the median, but by 19 to 28 in copper, TiN and AuAl₂, and in an earlier test by 38 in VN."}, "notes": ["The spectrum is that of independent particles, without local fields or spin–orbit coupling. The free electrons' damping isn't calculated, but taken as 0.1 eV. The transitions between bands are smeared by 0.1 eV, and their lifetimes, which would smooth peaks and dips, are left out.", "A reflectance is a flat surface's at normal incidence, and the colour is that of its mirror reflection in daylight. They and ε are means over polarisations. The film is free-standing and has that mean ε, and the sunlight is AM1.5G. The sphere is far smaller than the wavelength, and a value for a range is a mean over photon energy. The dip is the lowest clear local minimum from 390 to 750 nm, and its place is only rough.", "These are the figures of the magnetic order that is given, and can change much with that order. The plasma energy and colour can be far off if the moments are false.", "The lowest plasmon is taken as the first energy at which ε₁ rises through zero with an ε₂ under 2, or under 5 if that zero is sharp. The strongest peak of energy loss can lie far higher. Over 8 eV ε₁ often grazes zero, so the plasmon can be many eV wide, and another zero could have counted. Its energy hasn't been tested against measurement.", "The remaining notes are on the crystal's structure and ground state.", "r²SCAN puts the magnetic metals Cr, Fe and Co too low in energy beside many of their compounds, so one that has been made can seem unstable, most of all where that element is among its competing phases.", "r²SCAN can give a metal moments that are too large, or that the real one lacks, and can choose the wrong order."], "values": {"unscreened_plasma_energy_of_free_electrons_eV": 5.46, "least_unscreened_plasma_energy_over_polarisations_eV": 4.5, "polarisation_of_plasmon_and_onset": "along c", "lowest_plasmon_eV": 14.03, "interband_onset_eV": null, "reflectance_percent": {"450 nm": 63, "550 nm": 60, "633 nm": 57, "650 nm": 56}, "permittivity_at_633_nm": {"ε1": 4.4, "ε2": 28}, "dip_in_reflectance": {"wavelength_nm": 660, "reflectance_percent": 56}, "interband_ε2": {"0.5 eV": 14, "0.75 eV": 21, "1 eV": 25, "1.25 eV": 27, "1.5 eV": 28, "2 eV": 28, "3 eV": 16, "5 eV": 7.0}, "colour_CIELAB": {"L*": 81, "a*": -1, "b*": -2, "C*": 2}, "sunlight_absorbed_by_an_opaque_piece_percent": 39, "daylight_through_a_10_nm_film_percent": 15, "width_of_hyperbolic_range_eV": 0.0, "absorption_of_a_small_sphere_in_water_um2_per_um3": {"400 to 700 nm": 11, "700 to 1350 nm": 4.6}, "mean_interband_ε2_from_800_to_2500_nm": 24}, "structure": {"cell": {"a": 3.976, "c": 6.396}, "sites": [["Fe", "2a", 0, 0, 0], ["Ni", "2c", 0, 0.5, 0.25], ["Ir", "2d", 0, 0.5, 0.75], ["Zn", "2b", 0, 0, 0.5]], "relaxed_in": "r²SCAN", "starting_structure": "a calculated one from the Alexandria database"}, "ground_state": {"method": "r²SCAN", "program": "dft", "energy_above_hull_meV_per_atom": 10, "magnetic_order": "ferromagnetic"}, "notes_on_the_results": {"notes": ["The free electrons' plasma energy is 5.46 eV (4.5 across c and 7.0 along c). The plasmon is given for light polarised along c, where the crystal conducts best. That polarisation's ε₁ first rises through zero at 1.51 eV, but with an ε₂ of 21 that is too damped to count as a plasmon. The lowest zero that is sharp, or has little loss, is the plasmon at 14.03 eV.", "Up to 8 eV, the mean ε₂ of the transitions between bands has a local peak of 30 at 1.6 eV. For light polarised along c, the ε₂ of the transitions between bands is already over 1 at 0.3 eV, the lowest energy that is looked at, so no onset is given. A clear window, in which it stays under 1 just above the plasmon, is looked for only where the plasmon lies under 5 eV.", "At 633 nm, depending on the polarisation, it reflects 58% across c and 53% along c, a contrast of 5 points.", "The absorption of a small sphere of it in water has no strong, clear peak between 0.5 and 5 eV, but rises to 74 μm² per μm³ by 5 eV. The sphere's plasmon needs ε₁ near −3.5 and a small ε₂.", "From 0.67 eV to 1.51 eV, ε₁ is negative for one polarisation and positive for another, and that is the widest of several such stretches. But to count as hyperbolic it has to be larger in size than ε₂ in both, and no such range is 0.05 eV wide. Within that stretch it comes nearest at 1.20 eV, where ε is 12 + 32i across c and −9.1 + 20i along c."]}, "run_times": {"this_property": ["r²SCAN single point with independent-particle optics (4 atoms, 17×17×17 k-mesh, 67 bands, k·p interpolation between the k-points, spin-polarised): 6.0 min on 4 vCPUs (Intel Xeon)."]}}